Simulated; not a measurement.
{"formula": "HfAg5", "space_group": "C2/m", "property": "optical response and colour of a metal", "method": {"name": "r²SCAN", "program": "dft", "known_error": "In our tests on 21 metals, its reflectance near 633 nm missed the measured one by 4 percentage points in the median, but by 19 to 28 in copper, TiN and AuAl₂, and in an earlier test by 38 in VN."}, "notes": ["The spectrum is that of independent particles, without local fields or spin–orbit coupling. The free electrons' damping isn't calculated, but taken as 0.1 eV. The transitions between bands are smeared by 0.1 eV, and their lifetimes, which would smooth peaks and dips, are left out.", "A reflectance is a flat surface's at normal incidence, and the colour is that of its mirror reflection in daylight. They and ε are means over polarisations. The film is free-standing and has that mean ε, and the sunlight is AM1.5G. The sphere is far smaller than the wavelength, and a value for a range is a mean over photon energy. The dip is the lowest clear local minimum from 390 to 750 nm, and its place is only rough.", "r²SCAN puts the filled d bands of Ag too high, so any transitions from them begin too low, in a true metal by some tenths of an eV.", "The lowest plasmon is taken as the first energy at which ε₁ rises through zero with an ε₂ under 2, or under 5 if that zero is sharp. The strongest peak of energy loss can lie far higher. Over 8 eV ε₁ often grazes zero, so the plasmon can be many eV wide, and another zero could have counted. Its energy hasn't been tested against measurement."], "values": {"unscreened_plasma_energy_of_free_electrons_eV": 4.76, "least_unscreened_plasma_energy_over_polarisations_eV": 4.07, "polarisation_of_plasmon_and_onset": "in the direction in which the crystal conducts best", "lowest_plasmon_eV": 9.47, "interband_onset_eV": null, "reflectance_percent": {"450 nm": 44, "550 nm": 44, "633 nm": 50, "650 nm": 52}, "permittivity_at_633_nm": {"ε1": -0.1, "ε2": 12}, "dip_in_reflectance": {"wavelength_nm": 490, "reflectance_percent": 43}, "interband_ε2": {"0.5 eV": 42, "0.75 eV": 35, "1 eV": 24, "1.25 eV": 19, "1.5 eV": 17, "2 eV": 12, "3 eV": 14, "5 eV": 5.4}, "plasmonic_quality_−ε1/ε2_at_633_nm": 0.01, "colour_CIELAB": {"L*": 73, "a*": 3, "b*": 1, "C*": 3}, "sunlight_absorbed_by_an_opaque_piece_percent": 43, "daylight_through_a_10_nm_film_percent": 34, "width_of_hyperbolic_range_eV": 0.0, "absorption_of_a_small_sphere_in_water_um2_per_um3": {"400 to 700 nm": 18, "700 to 1350 nm": 6.3}, "mean_interband_ε2_from_800_to_2500_nm": 27}, "structure": {"cell": {"a": 9.431, "b": 3.822, "c": 6.271, "beta": 107.99}, "sites": [["Hf", "2a", 0, 0, 0], ["Ag", "2c", 0, 0, 0.5], ["Ag", "4i", 0.3303, 0, 0.167], ["Ag", "4i", 0.3369, 0, 0.6642]], "relaxed_in": "r²SCAN", "starting_structure": "a calculated one from the Alexandria database"}, "ground_state": {"method": "r²SCAN", "program": "dft", "energy_above_hull_meV_per_atom": 107, "magnetic_order": "none"}, "notes_on_the_results": {"notes": ["The free electrons' plasma energy is 4.76 eV (5.6 perpendicular to the ab plane, 4.5 along b and 4.1 along a). The plasmon is given for light polarised in the direction in which the crystal conducts best. That polarisation's ε₁ first rises through zero at 2.13 eV, but with an ε₂ of 6.3 that is too damped to count as a plasmon. The lowest zero that is sharp, or has little loss, is the plasmon at 9.47 eV.", "Up to 8 eV, the mean ε₂ of the transitions between bands has a local peak of 15 at 3.2 eV. For light polarised in the direction in which the crystal conducts best, the ε₂ of the transitions between bands is already over 1 at 0.3 eV, the lowest energy that is looked at, so no onset is given. A clear window, in which it stays under 1 just above the plasmon, is looked for only where the plasmon lies under 5 eV.", "At 633 nm, by axis, ε is −3.7 + 6.5i nearly perpendicular to the ab plane, −3.6 + 14i along b and 7.0 + 16i at 7° from a. Depending on the polarisation, the reflectance runs from 45 to 54%, a contrast of 9 points.", "Between 0.5 and 5 eV, a small sphere of it in water absorbs with its most prominent peak at 2.00 eV, where its cross-section for each volume is 19 μm² per μm³ and ε is −2.7 + 6.2i for the polarisation that absorbs most. By 5 eV that cross-section has risen further, to 87. The sphere's plasmon needs ε₁ near −3.5 and a small ε₂.", "From 0.94 eV to 2.88 eV, ε₁ is negative for one polarisation and positive for another, and that is the widest of several such stretches. But to count as hyperbolic it has to be larger in size than ε₂ in both, and no such range is 0.05 eV wide. Within that stretch it comes nearest at 1.99 eV, where ε is −3.0 + 6.3i nearly perpendicular to the ab plane and 7.2 + 16i at 7° from a."]}, "run_times": {"this_property": ["r²SCAN single point with independent-particle optics (6 atoms, 576 k-points, 100 bands, k·p interpolation between the k-points): 3.8 min on 4 vCPUs (Intel Xeon)."]}}